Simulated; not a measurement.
{"fragment": "CH3OH", "formula": "CH4O", "covered_by": "hfac*, 3 in the cell, or 1.9 a nm²", "abbreviations": {"hfac": "hexafluoroacetylacetonate, C5HO2F6"}, "face": "Ir(111)", "about": "Part of a network of reactions for the thermal atomic layer deposition of Ir on itself. The slab was cut from the crystal at rev-vdW-DF2's lattice (a = 3.859 Å), and is 11.1 Å thick, with its lowest 67% of atoms held. In rev-vdW-DF2's tests of this slab with Cl, CO and an adatom, a finer k-mesh than the energies' moved an energy of adsorption by up to 0.02 eV (1.0%), a wider cell (where the site was the same) by 0.05 eV (2.3%), and more held layers by 0.06 eV (2.9%), where the percentages are of those energies' mean size.", "method": "Plane-wave PAW DFT in our DFT code. rev-vdW-DF2 made the structures and vibrations, from starts that learned potentials proposed, and r²SCAN+rVV10, optB88-vdW and RPBE are single points on those structures. optB88-vdW is close kin to rev-vdW-DF2, so their agreement shows little. RPBE has no dispersion, so it binds large fragments too weakly, to the slab and to each other. A star marks what is adsorbed. Energies are electronic, with no zero-point energy unless they say so. PET-MAD ran with D3 dispersion. The slab is Ir150, with its lowest 100 atoms held, in a cell of 1.61 nm² by 30 Å, with a dipole correction. Its k-mesh is 2×2 shifted for structures and 3×3 shifted for energies, which are extrapolated from a Gaussian smearing of 0.2 eV. Each energy had a search for lower electronic states. rev-vdW-DF2's also tested for a magnet, and the other methods have spin only where it found one. In a bond or a structure the slab's atoms are marked (s) and the layer's (l), and z is from the slab's highest atom under the layer alone. Atoms count as bonded within 1.22 times the sum of their covalent radii plus 0.1 Å, and hollows of different stacking aren't told apart. Wavenumbers are with the slab held still, so by the reduced mass the stretch of a bond to one of its atoms is too low, by up to about half where that atom is much the lighter. The layer is held still too, so the stretch of a heavy atom's bond to one of its light atoms can be several times too low. The layer's copies are spectators, and whatever the equation names is added to them. Every structure has that same count, which stay whole on the slab but are arranged anew, and its energy is taken against the layer alone, as its own search arranged it, which needn't be the lowest way. What is added can squeeze the spectators into the rest of a small cell, which can cost more than on a wide face at this coverage. Only a metal atom that is added, bare or in a complex, may bond to spectators, and not if one of its ligands is their like. Any other bond to one counts as another species, and so as another step. Whether such a layer would form, or last at a process's temperature, isn't tested here.", "the_layer_alone_in_rev-vdW-DF2": {"copies_by_their_bonds": {"C to 1 Ir (×2); O to 1 Ir (×2)": 3}}, "known_errors": ["Against 9 binding energies of H, O and small molecules on Ru, Rh and Ir, derived from measurements, the mean absolute error was 0.33 eV (29% of the mean size) in rev-vdW-DF2, 0.49 (43%) in r²SCAN+rVV10, 0.33 (29%) in optB88-vdW and 0.29 (25%) in RPBE. In rev-vdW-DF2, all of them were too strong. RPBE's error is mostly that of NH₃ and two alkanes, which it binds too weakly or not at all. In rev-vdW-DF2, 7 differences between them of over 0.2 eV (0.61 on average) were 25% off, and 100% had the right sign. So rev-vdW-DF2 missed our pass mark (0.2 eV and 25%, with differences under 50% off and 85% right in sign). Trends between faces are barely tested. No measured case had a halogen, a precursor or a large ligand, or was on Mo or a compound.", "That check is of clean faces. Among spectators only two values were checked, water's binding among O on Ru and CO's barrier to burning among O on Rh (with 0.44 of a layer, against the measured 0.5), and the mean absolute error was 0.18 eV (20% of the mean size) in rev-vdW-DF2, 0.33 (37%) in r²SCAN+rVV10, 0.18 (21%) in optB88-vdW and 0.27 (30%) in RPBE. These are too few for a pass.", "A lower arrangement may exist. A fragment that is no step's reactant has seldom had such a start.", "Of 161 random states and tops on covered faces, a search twice as long from another seed found one lower by over 0.1 eV for 29 (18%), by 1.12 eV at most, and only a higher one for 25. It found one for 1 of the 2 that had none.", "In 14 random cases with no spin in the narrower cells, VASP's r²SCAN+rVV10 gave the saddles' heights over their two ends within 0.008 eV of this program's on average (1.0% of their mean size), and 0.04 eV at worst."], "search": "The learned potential PET-MAD relaxed 73 starts, and then 48 changes to the lowest. Another learned potential relaxed the lowest again. DFT relaxed 4 of the proposed structures.", "reaction": "CH3OH(g) → CH3OH*", "its_energy_eV": {"covered": {"rev-vdW-DF2": -0.92, "r²SCAN+rVV10": -1.23, "optB88-vdW": -1.0, "signs": "differ, but only by RPBE's"}, "clean": {"rev-vdW-DF2": -0.71, "r²SCAN+rVV10": -0.9, "optB88-vdW": -0.73, "RPBE": -0.04}}, "rise_from_the_clean_face_eV": {"rev-vdW-DF2": -0.21, "r²SCAN+rVV10": -0.33, "optB88-vdW": -0.28, "signs": "differ, but only by RPBE's"}, "in_rev-vdW-DF2": {"bonded": "O to 1 Ir", "bonded_on_the_clean_face": "O to 1 Ir", "bonds_to_the_slab_Å": {"O5–Ir(s)": [2.17]}, "own_bonds_Å": {"C1–H2": 1.1, "C1–H3": 1.1, "C1–H4": 1.1, "C1–O5": 1.45, "O5–H6": 1.0}, "bader_charge_e": 0.16, "bader_charges_e": {"C1": 0.44, "H2": 0.06, "H3": 0.05, "H4": 0.05, "O5": -1.05, "H6": 0.62}, "work_function_eV": {"the_layer_alone": 6.14, "with_it": 5.83}, "wavenumbers_cm-1": "84 112 146 187 213 341 726 964 1107 1130 1335 1409 1423 1439 2956 3043 3047 3188", "to_the_nearest_spectators_Å": ["H6–O(l) 1.75", "H2–F(l) 2.40", "H4–F(l) 3.32"], "structure_Å": "C1 0.00 0.00 3.06; H2 -0.92 -0.58 2.93; H3 0.43 -0.18 4.06; H4 -0.20 1.07 2.93; O5 0.99 -0.36 2.08; H6 1.46 -1.22 2.29; Ir(s) 0.63 -0.30 -0.06; O(l) 2.45 -2.61 1.87; F(l) -2.95 -1.82 3.26; F(l) -3.34 2.12 2.71"}, "notes": ["Some of the clean face's values are from a cell of another width."], "run_times": ["a search for a fragment's layers with the learned potential PET-MAD (234 atoms): 5,997 s on 16 vCPUs (AMD EPYC).", "anneals by molecular dynamics, and relaxations with a learned potential, and not DFT (192 atoms): 169 s on one shared H100.", "relaxations with a learned potential, and not DFT, 2 runs (192 to 198 atoms): 2 to 3 s each on one shared H100.", "rev-vdW-DF2 relaxation of a slab in our DFT code, 8 runs (192 to 198 atoms): 461 to 2,054 s each on 16 vCPUs (AMD EPYC, Intel Xeon).", "a run of our DFT code that needed more memory, 3 runs (192 to 198 atoms): 420 to 481 s each on 16 vCPUs (AMD EPYC, Intel Xeon).", "a run of our DFT code that needed more memory (192 atoms): 1,212 s on 32 vCPUs (AMD EPYC).", "rev-vdW-DF2 single point on a slab in our DFT code, with a search for lower electronic states (192 atoms): 1,584 s on 60 vCPUs (Intel Xeon).", "a search for a fragment's poses with the learned potential PET-MAD (156 atoms): 362 s on 16 vCPUs (AMD EPYC).", "a search for a fragment's poses among spectators with the learned potential PET-MAD (198 atoms): 1,275 s on 16 vCPUs (AMD EPYC).", "rev-vdW-DF2 single point on a slab in our DFT code, with a search for lower electronic states, 2 runs (192 to 198 atoms): 774 to 1,171 s each on 32 vCPUs (AMD EPYC).", "r²SCAN+rVV10 single point on a slab in our DFT code, with a search for lower electronic states, 2 runs (192 to 198 atoms): 1,039 to 1,176 s each on 16 vCPUs (AMD EPYC, Intel Xeon).", "optB88-vdW single point on a slab in our DFT code, with a search for lower electronic states, 2 runs (192 to 198 atoms): 342 to 357 s each on 16 vCPUs (AMD EPYC, Intel Xeon).", "RPBE single point on a slab in our DFT code, with a search for lower electronic states, 2 runs (192 to 198 atoms): 193 to 304 s each on 16 vCPUs (AMD EPYC).", "rev-vdW-DF2 single point on a slab in our DFT code, with a search for lower electronic states (192 atoms): 203 s on 16 vCPUs (AMD EPYC).", "rev-vdW-DF2 force constants of an adsorbate by finite differences in our DFT code (198 atoms): 2,921 s on 16 vCPUs (Intel Xeon)."]}